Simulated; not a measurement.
{"formula": "CsKIBr", "space_group": "R3m", "property": "refractive index and optical absorption", "method": {"name": "r²SCAN+rVV10 by independent particles, moved to HSE06's gap, without excitons, local fields, phonons or spin–orbit coupling", "program": "dft", "known_error": "In our tests on 54 crystals with direct gaps over 1.2 eV, it missed the refractive index measured below the gap by 3% on average, while Abbe numbers were about a quarter too high, and absorption near the edge was often only half the measured."}, "notes": ["If p, d or f levels of I form a band edge, spin–orbit coupling mixes them, which can shrink the spread between polarisations.", "The onsets rest on HSE06's gap, which is too narrow in such halides, and leave out excitons, which lower a real edge and so take back part of that error. In our tests on five, that gap lay from 1.5 eV under the measured edge of absorption to 0.3 above it.", "The remaining notes are on the crystal's structure and ground state.", "The gap of a halide in r²SCAN+rVV10 is typically 25 to 35% too narrow, by our tests.", "With spin–orbit coupling a gap in r²SCAN+rVV10 is usually too narrow, so it needn't be nearer the real one than the gap without."], "caution": "Some of these results are doubtful; see the notes after them.", "structure": {"cell": {"a": 4.981, "c": 24.999}, "sites": [["Cs", "3a", 0, 0, 0], ["K", "3a", 0, 0, 0.4885], ["I", "3a", 0, 0, 0.235], ["Br", "3a", 0, 0, 0.7531]], "relaxed_in": "r²SCAN+rVV10", "starting_structure": "a calculated one from the Alexandria database"}, "values": {"refractive_index_at_long_wavelengths": 1.68, "electronic_permittivity": 2.82, "refractive_index_at_589_nm": 1.71, "refractive_index_at_589_nm_by_polarisation": {"across c": 1.71, "along c": 1.72}, "birefringence_at_long_wavelengths": 0.009, "birefringence_at_589_nm": 0.01, "abbe_number": 31, "onset_of_direct_absorption_at_1_per_μm_eV": 4.96, "onset_above_band_gap_eV": 0.06, "onset_of_direct_absorption_at_10_per_μm_eV": 5.75, "direct_absorption_at_589_nm_per_μm": 0, "efficiency_of_an_ideal_solar_cell_0.5_μm_thick_by_direct_absorption_percent": 0.0}, "ground_state": {"method": "r²SCAN+rVV10", "program": "dft", "energy_above_hull_meV_per_atom": 41, "magnetic_order": "none"}, "notes_on_the_results": {"notes": ["Every transition is moved up by 0.56 eV, which makes the least direct gap 4.91 eV, as in HSE06. That is also its band gap.", "The transition across r²SCAN+rVV10's least direct gap, at Γ, is allowed: its Kane energy 2|p|²/m is 2.72 eV, as a mean over polarisations (4.1 across c and 0.00 along c). That is summed over the 2 transitions within about 0.03 eV of the lowest.", "Some polarisation reaches 1 per μm at 4.93 eV, and at 5.14 eV all of them do, a spread of 0.20 eV. By axis, it is first reached at 4.93 eV across c and 5.14 eV along c.", "Up to 12 eV, the mean ε₂, smoothed by 0.1 eV, has peaks of 3.6 at 7.6 eV and 4.8 at 8.9 eV.", "Spin–orbit coupling, which is left out, narrows the least direct gap by 0.33 eV, and may move the onsets by as much."]}, "run_times": {"this_property": ["HSE06 single point (4 atoms, 32 k-points): 7 s on 16 vCPUs (Intel Xeon).", "r²SCAN+rVV10 single point with independent-particle optics (4 atoms, 108 k-points, 52 bands, k·p interpolation between the k-points): 22 s on 4 vCPUs (Intel Xeon).", "r²SCAN+rVV10 single point with independent-particle optics (4 atoms, 108 k-points, 1 k-point for the optics, 14 empty bands): 19 s on 4 vCPUs (Intel Xeon).", "Together these used 4.6 vCPU-minutes."]}}